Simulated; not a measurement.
{"title": "H₂O breaking the last Si–O back bond of (*O)Si(OH)₃, on amorphous SiO₂ with 4.1 OH per nm² (after 2 H₂O), at site 1", "sort": "cleavage of the last back bond", "process": "chemical etching, by neutral molecules or atoms in a vacuum, with no ions, light or solvent", "equation": "(*O)Si(OH)₃ + H₂O(g) → *OH + Si(OH)₄(g)", "notation": "A star marks an atom that is bound to the rest of the solid, a dot a dangling bond, and (g) one molecule or atom in the gas.", "surface": "amorphous SiO₂ with 4.1 OH per nm². The surface had already been through (*O)₃Si(OH) + H₂O(g) → (*O)₂Si(OH)₂ + *OH. Then came (*O)₂Si(OH)₂ + H₂O(g) → (*O)Si(OH)₃ + *OH. Each earlier step gave the lowest such product that a search found, whatever its barrier. The values are those of this slab's site 1 alone, and a glass's other sites can differ widely, even with the same formula.", "molecules": ["H₂O, water"], "series": [{"series": "A molecule breaks one of a surface atom's bonds (the proton's relay: none; the surface: amorphous SiO₂ with 4.1 OH per nm²; the site: 1; the bond: to *O (a back bond); the atom's end groups: (OH)₃; the atom's bonds to the solid: 1; the earlier steps: 2 × H₂O)", "what_changes": "the etchant", "here": "H₂O"}, {"series": "A molecule breaks one of a surface atom's bonds (the etchant: H₂O; the surface: amorphous SiO₂ with 4.1 OH per nm²; the site: 1; the bond: to *O (a back bond); the atom's end groups: (OH)₃; the atom's bonds to the solid: 1; the earlier steps: 2 × H₂O)", "what_changes": "the proton's relay", "here": "none"}, {"series": "A molecule breaks one of a surface atom's bonds (the etchant: H₂O; the proton's relay: none; the atom's end groups: (OH)₃; the atom's bonds to the solid: 1; the earlier steps: 2 × H₂O; the kind of bond: one to the solid)", "what_changes": "the surface and its site", "here": "amorphous SiO₂ with 4.1 OH per nm²; site 1; (*O)Si(OH)₃; bond to *O (a back bond)"}, {"series": "A molecule breaks one of a surface atom's bonds (the etchant: H₂O; the proton's relay: none; the surface: amorphous SiO₂ with 4.1 OH per nm²; the site: 1; the atom's end groups at first: (OH); the kind of bond: one to the solid; the earlier steps' gas: H₂O)", "what_changes": "the number of earlier steps on that atom", "here": "2, (*O)Si(OH)₃, bond to *O (a back bond)"}], "method": {"slab": "The slab was cut from a glass that the learned potential PET-MAD-S 1.6 quenched from the melt, and that r²SCAN+rVV10 relaxed to zero stress. Its lower part is held, and the cut bonds there are capped with H or OH. That potential chose which silanols to condense, and annealed the top, and r²SCAN+rVV10 then chose among several forms. For this record DFT relaxed all but the 34 held atoms of the slab's 107 (Si₂₉H₁₆O₆₂), in a periodic cell of 12.05 by 12.04 Å at 91° (1.45 nm²) that is 25 Å high. The cell's sides and the held atoms' places were set beforehand, with our DFT code, another plane-wave PAW code.", "dft": "Plane-wave PAW DFT in VASP 6.6.1, with a cutoff of 500 eV, the Γ point alone, Gaussian smearing of 0.01 eV and a dipole correction. Each gas is one molecule in a box, at the same cutoff. The PAW datasets are VASP's H_GW, O_GW_new and Si, whose projectors are applied in real space on slabs. Structures were converged on r²SCAN+rVV10's own forces, to 0.03 eV/Å unless a doubt says otherwise, by our optimiser, in which a learned potential only chooses the next point. Each energy is then a single point from a fresh start, with its total moment held at a whole number. Where a closed shell on a slab had orbitals that polarise easily, or a narrow gap, a start with opposed moments was tried too, and a triplet if that won, if the gap was narrow or, in r²SCAN+rVV10, if one atom had filled and empty levels close together. A molecule with a small gap was tried at other total moments. Other methods began from r²SCAN+rVV10's moments, and on a slab kept an open shell's total. The lowest state is given, and that search can miss a lower one. The values in HSE06-D3(BJ), rev-vdW-DF2 and RPBE are such single points on r²SCAN+rVV10's structures, and not those methods' own minima or saddles. RPBE has no dispersion term, so can put a state that dispersion binds, as it does a large adsorbed molecule, far too high. Short launches in RPBE start each run, seed its spins, and print the charges of r²SCAN+rVV10's orbitals, which they then hold still. Their energies and forces, of which VASP can warn, aren't used. HSE06's exact exchange is on VASP's coarser grid (PRECFOCK = Fast), which by an estimate puts about 1% of such cases off by 0.02 to 0.05 eV, or over 10% of a small value.", "search": "Paths were searched with the potential PET-MAD (PET-MAD-S 1.6, learned from r²SCAN without spin), with D3(BJ) added. From 1 choice of reacting atoms it relaxed 179 poses with the bonds half made, tried to climb from 27 of them to saddles, and drove the bonds from 16 other starts, and found 39 paths, repeats included. 9 of the lowest paths were then tried in DFT. The record gives one that runs downhill from the gas if there is one, and otherwise the lowest, preferring those without side reactions. Each saddle has a negative curvature in DFT, and was followed down on both sides. A lower path, or another reaction altogether, may exist. Any barrier between the gas and the path's start wasn't searched for in DFT. Beside those counts, a second search from 40 new starts, with another learned potential, offered DFT two further paths. The path that is given came from it. The lowest product was also sought by a second search, from new starts. DFT also relaxed 3 adsorbed forms that an earlier search had met on this surface, for this step or another. That gave the adsorbed complex.", "clusters": "A value “on a cluster” is the slab's in HSE06-D3(BJ), plus the named method's less HSE06-D3(BJ)'s on H8O5Si2, which is cut from each structure around the reacting atoms, with H on its 3 cut bonds. A gas is its own cluster. Those runs are PySCF's, all-electron and scalar-relativistic (X2C), with density fitting and no counterpoise correction. The functionals are in x2c-TZVPPall with added diffuse functions, and the VV10 and rVV10 terms are evaluated on densities that were converged without them. CCSD(T) is on restricted Hartree–Fock orbitals in x2c-TZVPPall, with a frozen core, and without the empty natural orbitals that MP2 and HSE06 hardly fill. MP2 adds those orbitals and the step to x2c-QZVPPall with diffuse functions, without extrapolating. Whatever the cluster leaves out, such as most of a molecule's binding by dispersion, stays the hybrid's. As a test of the cut, the change from r²SCAN+rVV10 to HSE06-D3(BJ) in the barrier differs by 0.04 eV between cluster and slab, or 2% of that value. In six steps of deposition, ωB97M-V's values on a cluster lay a mean 0.07 eV (6%) from its values on the whole slab in our DFT code, mostly binding more, and 0.19 eV (25%) for one adsorption.", "zero_point_terms": "They are harmonic, from the vibrations of 12 atoms at and around the reacting bonds, with all the others held. DFT's are from central differences of 0.03 Å, which soften the turning of an X–H, so that a free H₂'s or HF's reads up to about 200i cm⁻¹. "}, "known_errors": ["Where 17 saddles from the same search were set against experiments, mostly for small molecules on silicon and metals, r²SCAN+rVV10's energy from the gas was off by 0.38 eV on average (70% of their mean size), and too low in 16. Against seven measured activation energies of eliminations from silanes, halodisilanes and germanes in the gas, r²SCAN+rVV10 with zero-point terms was off by 0.18 eV on average (8%), and missed our mark on the changes between like reactions (0.28 eV off, or about 100% of their mean size). On those molecules ωB97M-V (7%) and CCSD(T) (5%) met our marks. The highest step of one atom's removal didn't predict the measured activation energies of eight whole etches of Si and SiO₂, and missed our mark. Three of those, all by halogens or their atoms, had a stage for which no path to a stable product was found, and the other five were off by 0.8 eV on average (about 80%). These checks, and any counts of repeated searches, are from calculations in our DFT code, another code. The quickest 26 of 28 steps that were searched afresh in both codes had the same sort of outcome, though in one a search found only a part of the path. Their r²SCAN+rVV10 barriers and other energies differed by a mean 0.018 eV (under 2%), and by at most 0.05 eV but for two reaction energies (0.13 and 0.28 eV), whose searches probably found different products. The other 2 weren't compared.", "In a random 44 steps with a whole barrier, a harder search from another seed moved that by a mean 0.04 eV (3%), and lowered no highest saddle by over 0.05 eV, but in two it found only a barrier 0.3 or 0.5 eV (5 or 48%) higher. Of eight with a partial or stray path, it lowered one by 1.05 eV (75% of those barriers' mean). Of 11 with no barrier, it gave a saddle in one. ", "Energies are electronic ones, extrapolated to no smearing, with no zero-point, thermal or entropy terms and no spin–orbit coupling. They hold for this slab and coverage, and the slab's size wasn't varied for this case.", "A surface that earlier steps prepared may not be in its lowest form. "], "doubts": ["This is one patch of 1.5 nm² of one glass, whose sites differ from each other and from other patches'. It has strained small rings, and hollows about 5 Å deep.", "Some of these results are doubtful; see the notes after them."], "reacting_bonds": {"mechanism_searched": "The reacting Si atom gains OH, and the O atom from which it parts gains H.", "site_and_mechanism": "directly", "bonds_to_form": ["Si74–O108", "O63–H109"], "bonds_to_break": ["O108–H109", "Si74–O63"]}, "outcome": "Two saddles were found on the path. The step's largest rise is from the adsorbed complex to the products apart.", "values": [{"quantity": "barrier", "definition": "The energy of saddle 2 less that of the adsorbed complex. It's the path's largest rise from a minimum to a later saddle. The path itself starts 0.47 eV above the latter, and no barrier between those two was calculated.", "eV": {"r²SCAN+rVV10": 1.64, "CCSD(T) on a cluster": 1.81, "HSE06-D3(BJ)": 1.68, "rev-vdW-DF2": 1.55, "RPBE": 1.65, "ωB97M-V on a cluster": 1.72}, "agreement": "The slab's 3 methods with dispersion span 0.13 eV, or 8% of r²SCAN+rVV10's value.", "zero_point_term_to_add_eV": {"r²SCAN+rVV10": -0.1}}, {"quantity": "saddle's energy from the gas", "definition": "The energy of saddle 2 less that of the reactants apart. It's negative where the saddle lies below the gas's level.", "eV": {"r²SCAN+rVV10": 0.94, "CCSD(T) on a cluster": 1.21, "HSE06-D3(BJ)": 1.07, "rev-vdW-DF2": 0.91, "RPBE": 1.44, "ωB97M-V on a cluster": 1.1}, "agreement": "The slab's 3 methods with dispersion agree on the sign, and span 0.16 eV, or 17% of r²SCAN+rVV10's value. RPBE, without dispersion, has the same sign as r²SCAN+rVV10.", "zero_point_term_to_add_eV": {"r²SCAN+rVV10": 0.03}}, {"quantity": "reverse barrier", "definition": "The energy of saddle 2 less that of the path's end. It's the largest such rise on the way back from the path's end.", "eV": {"r²SCAN+rVV10": 1.34, "CCSD(T) on a cluster": 1.51, "HSE06-D3(BJ)": 1.42, "rev-vdW-DF2": 1.34, "RPBE": 1.85, "ωB97M-V on a cluster": 1.45}, "agreement": "The slab's 3 methods with dispersion span 0.08 eV, or 6% of r²SCAN+rVV10's value.", "zero_point_term_to_add_eV": {"r²SCAN+rVV10": -0.05}}, {"quantity": "largest rise", "definition": "Each method's own largest rise from one state to a later one, between the reactants and the products, among the states that it calculated. In r²SCAN+rVV10 it's from the adsorbed complex to the products apart. In r²SCAN+rVV10 its surface after the step lies 0.23 eV above the lowest product found, so a better way to the gas may need up to that much less.", "eV": {"r²SCAN+rVV10": 1.72, "CCSD(T) on a cluster": 1.81, "HSE06-D3(BJ)": 1.68, "rev-vdW-DF2": 1.56, "RPBE": 1.65, "ωB97M-V on a cluster": 1.72}, "agreement": "The slab's 3 methods with dispersion span 0.16 eV, or 9% of r²SCAN+rVV10's value.", "zero_point_term_to_add_eV": {"r²SCAN+rVV10": -0.12}}, {"quantity": "adsorption energy", "definition": "The energy of the adsorbed complex less that of the reactants apart. It's negative where the gas binds, before it reacts. Only places near the reacting sites were searched.", "eV": {"r²SCAN+rVV10": -0.7, "CCSD(T) on a cluster": -0.6, "HSE06-D3(BJ)": -0.61, "rev-vdW-DF2": -0.64, "RPBE": -0.21, "ωB97M-V on a cluster": -0.62}, "agreement": "The slab's 3 methods with dispersion agree on the sign, and span 0.09 eV, or 13% of r²SCAN+rVV10's value. RPBE, without dispersion, has the same sign as r²SCAN+rVV10.", "zero_point_term_to_add_eV": {"r²SCAN+rVV10": 0.13}}, {"quantity": "reaction energy", "definition": "The energy of the products apart less that of the reactants apart. It's negative where the step releases energy. The surface after was relaxed from this path's end, and may not be in its lowest form.", "eV": {"r²SCAN+rVV10": 1.03, "CCSD(T) on a cluster": 1.08, "HSE06-D3(BJ)": 1.06, "rev-vdW-DF2": 0.92, "RPBE": -0.05, "ωB97M-V on a cluster": 1.05}, "agreement": "The slab's 3 methods with dispersion agree on the sign, and span 0.14 eV, or 14% of r²SCAN+rVV10's value. RPBE, without dispersion, has the opposite sign to r²SCAN+rVV10.", "zero_point_term_to_add_eV": {"r²SCAN+rVV10": 0.01}}, {"quantity": "reaction energy to the lowest product found", "definition": "The same equation's energy, to the lowest product of a separate search over sites and conformers, which a learned potential proposed and DFT relaxed. No path to that product was calculated. This case's series take this value. Its route or site: directly. In it O63 is bonded to H109 and Si48; H109 is bonded to O63.", "eV": {"r²SCAN+rVV10": 0.8, "HSE06-D3(BJ)": 0.83, "rev-vdW-DF2": 0.68, "RPBE": -0.28}, "agreement": "The slab's 3 methods with dispersion agree on the sign, and span 0.15 eV, or 19% of r²SCAN+rVV10's value. RPBE, without dispersion, has the opposite sign to r²SCAN+rVV10."}, {"quantity": "reaction energy before anything leaves", "definition": "The energy of the path's end less that of the reactants apart.", "eV": {"r²SCAN+rVV10": -0.4, "CCSD(T) on a cluster": -0.3, "HSE06-D3(BJ)": -0.35, "rev-vdW-DF2": -0.43, "RPBE": -0.41, "ωB97M-V on a cluster": -0.35}, "agreement": "The slab's 3 methods with dispersion agree on the sign, and span 0.08 eV, or 20% of r²SCAN+rVV10's value. RPBE, without dispersion, has the same sign as r²SCAN+rVV10.", "zero_point_term_to_add_eV": {"r²SCAN+rVV10": 0.08}}, {"quantity": "desorption energy of what leaves", "definition": "The energy of the products apart less that of the path's end. It includes the surface's relaxation afterwards, and no barrier to it was searched for. In r²SCAN+rVV10 its surface after the step lies 0.23 eV above the lowest product found, so a better way to the gas may need up to that much less.", "eV": {"r²SCAN+rVV10": 1.42, "CCSD(T) on a cluster": 1.39, "HSE06-D3(BJ)": 1.42, "rev-vdW-DF2": 1.35, "RPBE": 0.36, "ωB97M-V on a cluster": 1.4}, "agreement": "The slab's 3 methods with dispersion agree on the sign, and span 0.07 eV, or 5% of r²SCAN+rVV10's value. RPBE, without dispersion, has the same sign as r²SCAN+rVV10.", "zero_point_term_to_add_eV": {"r²SCAN+rVV10": -0.07}}], "rate_constants": {"about": "log₁₀ of rates in s⁻¹ over one saddle at one site, by harmonic transition-state theory. Each takes its method's energies, and r²SCAN+rVV10's quantum vibrations of the atoms that the zero-point terms cover, with those under 50 cm⁻¹ raised to that. The spread is that of the methods with dispersion. It isn't the whole error, since tunnelling, other paths, anharmonic motion and the other atoms' entropy are left out. None is given where a barrier is too low for the theory, or from a molecule that the method binds by under 3kT. They haven't been checked against measurements, and aren't rates of growth or etching.", "tables": [{"of": "From the gas over saddle 2. It's for a free site and an ideal gas at 1 Torr, and holds while adsorbed molecules mostly desorb again. None is given where they would mostly fill the site.", "rates": [{"celsius": 25, "log10_per_second": {"r²SCAN+rVV10": -14.0, "CCSD(T) on a cluster": -18.5, "HSE06-D3(BJ)": -16.1, "rev-vdW-DF2": -13.4, "RPBE": -22.4, "ωB97M-V on a cluster": -16.7}, "spread_in_decades": 5.1}, {"celsius": 250, "log10_per_second": {"r²SCAN+rVV10": -7.2, "CCSD(T) on a cluster": -9.8, "HSE06-D3(BJ)": -8.4, "rev-vdW-DF2": -6.9, "RPBE": -12.0, "ωB97M-V on a cluster": -8.7}, "spread_in_decades": 2.9}, {"celsius": 600, "log10_per_second": {"r²SCAN+rVV10": -3.5, "CCSD(T) on a cluster": -5.0, "HSE06-D3(BJ)": -4.2, "rev-vdW-DF2": -3.3, "RPBE": -6.3, "ωB97M-V on a cluster": -4.4}, "spread_in_decades": 1.7}]}, {"of": "From the adsorbed complex over saddle 2. The molecule can desorb instead, so this doesn't rank gases by how readily they react.", "rates": [{"celsius": 25, "log10_per_second": {"r²SCAN+rVV10": -13.1, "CCSD(T) on a cluster": -15.9, "HSE06-D3(BJ)": -13.7, "rev-vdW-DF2": -11.5, "RPBE": -13.2, "ωB97M-V on a cluster": -14.4}, "spread_in_decades": 4.4}, {"celsius": 250, "log10_per_second": {"r²SCAN+rVV10": -1.8, "CCSD(T) on a cluster": -3.4, "HSE06-D3(BJ)": -2.2, "rev-vdW-DF2": -0.9, "RPBE": null, "ωB97M-V on a cluster": -2.6}, "spread_in_decades": 2.5}, {"celsius": 600, "log10_per_second": {"r²SCAN+rVV10": 4.2, "CCSD(T) on a cluster": 3.2, "HSE06-D3(BJ)": 4.0, "rev-vdW-DF2": 4.7, "RPBE": null, "ωB97M-V on a cluster": 3.7}, "spread_in_decades": 1.5}]}, {"of": "Backwards from the path's end over saddle 2. The molecule can desorb instead, so this doesn't rank gases by how readily they react.", "rates": [{"celsius": 25, "log10_per_second": {"r²SCAN+rVV10": -9.7, "CCSD(T) on a cluster": -12.6, "HSE06-D3(BJ)": -11.1, "rev-vdW-DF2": -9.6, "RPBE": -18.3, "ωB97M-V on a cluster": -11.6}, "spread_in_decades": 3.0}, {"celsius": 250, "log10_per_second": {"r²SCAN+rVV10": -0.4, "CCSD(T) on a cluster": -2.1, "HSE06-D3(BJ)": -1.2, "rev-vdW-DF2": -0.4, "RPBE": -5.3, "ωB97M-V on a cluster": -1.5}, "spread_in_decades": 1.7}, {"celsius": 600, "log10_per_second": {"r²SCAN+rVV10": 4.5, "CCSD(T) on a cluster": 3.5, "HSE06-D3(BJ)": 4.0, "rev-vdW-DF2": 4.5, "RPBE": 1.6, "ωB97M-V on a cluster": 3.9}, "spread_in_decades": 1.0}]}]}, "states": {"about": "All of these are r²SCAN+rVV10's, unless a key names another method. An atom's number is its place in the cell, and a bonded neighbour is any atom within about 1.3 times the sum of the covalent radii, which at a saddle can be a mere contact. Energies count from the surface before the step, with any arriving gas far away. An imaginary wavenumber is from DFT's curvature along a direction that the optimiser's model gave, so its size is roughly a lower limit. Stiff vibrations are the harmonic ones above 1300 cm⁻¹, of the atoms around the reacting bonds alone. A slab's gap and edges are those of the whole thin slab at its k-points, surface states and underside included, so they aren't the material's own. Where a molecule has no bound empty level, its LUMO is a state of its box. The dipole is the whole cell's, and is positive where its positive end is on top. Bader's charges are from VASP's smooth valence density, in basins that critic2 found, and in tests lay up to 0.23 e from those of our DFT code (about 6% of Si's, and 10% of H's). ", "in_order": [{"state": "the surface before the step", "is": "a minimum", "lengths_Å": {"Si74–O63": 1.62}, "stiff_vibrations_per_cm": [3633, 3686, 3834], "bonded_neighbours_Å": {"O63": "Si48 1.60, Si74 1.62", "Si74": "O98 1.60, O63 1.62, O102 1.63, O105 1.64"}, "bader_charges_e": {"O63": -1.63, "Si74": 3.23}, "gap_eV": {"r²SCAN+rVV10": 6.35, "HSE06-D3(BJ)": 7.49}, "band_edges_from_the_vacuum_eV": {"r²SCAN+rVV10": {"highest_filled": -8.23, "lowest_empty": -1.87}, "HSE06-D3(BJ)": {"highest_filled": -9.18, "lowest_empty": -1.69}}, "dipole_e_Å": -0.47, "angles_deg": {"Si74–O63–Si48": 147}}, {"state": "the arriving gas", "is": "a molecule of H₂O", "lengths_Å": {"O108–H109": 0.96}, "stiff_vibrations_per_cm": [1629, 3778, 3882], "bonded_neighbours_Å": {"O108": "H109 0.96, H110 0.96", "H109": "O108 0.96"}, "bader_charges_e": {"O108": -1.25, "H109": 0.62}, "homo_lumo_gap_eV": {"r²SCAN+rVV10": 7.19, "HSE06-D3(BJ)": 7.95}}, {"state": "the adsorbed complex", "is": "a minimum off the path, the lowest that was found with the gas whole, which may lie at another site", "energy_eV": -0.7, "lengths_Å": {"O108–H109": 0.99, "H109–O77": 1.66, "O108–H103": 1.7}, "stiff_vibrations_per_cm": [1647, 3235, 3591, 3696, 3777, 3807], "bonded_neighbours_Å": {"O77": "H106 0.98, Si69 1.63", "H103": "O78 0.99", "O108": "H110 0.96, H109 0.99", "H109": "O108 0.99"}, "bader_charges_e": {"O77": -1.48, "H103": 0.7, "O108": -1.29, "H109": 0.68, "sum over the atoms from the gas": 0.04}, "gap_eV": {"r²SCAN+rVV10": 6.36, "HSE06-D3(BJ)": 7.48}, "dipole_e_Å": -0.33}, {"state": "the path's start", "is": "a minimum", "energy_eV": -0.23, "lengths_Å": {"Si74–O108": 2.89, "O63–H109": 2.7, "O108–H109": 0.96, "Si74–O63": 1.63}}, {"state": "saddle 1", "is": "a saddle", "energy_eV": 0.51, "lengths_Å": {"Si74–O108": 1.87, "O63–H109": 2.28, "O108–H109": 0.97, "Si74–O63": 1.71}, "angles_deg": {"H109–O108–Si74": 120, "O63–Si74–O108": 81, "O108–H109–O63": 81, "Si74–O63–H109": 76}, "stiff_vibrations_per_cm": [1528, 3605, 3658, 3769, 3798, 3849], "bonded_neighbours_Å": {"O63": "Si48 1.59, Si74 1.71", "Si74": "O105 1.65, O102 1.68, O98 1.71, O63 1.71, O108 1.87", "O108": "H110 0.97, H109 0.97, Si74 1.87", "H109": "O108 0.97"}, "bader_charges_e": {"O63": -1.61, "Si74": 3.24, "O108": -1.37, "H109": 0.69}, "gap_eV": {"r²SCAN+rVV10": 5.71, "HSE06-D3(BJ)": 6.82}, "dipole_e_Å": -0.23}, {"state": "intermediate 1", "is": "a minimum", "energy_eV": 0.5, "lengths_Å": {"Si74–O108": 1.84, "O63–H109": 2.23, "O108–H109": 0.98, "Si74–O63": 1.71}}, {"state": "saddle 2", "is": "a saddle", "energy_eV": 0.94, "lengths_Å": {"Si74–O108": 1.76, "O63–H109": 1.29, "O108–H109": 1.14, "Si74–O63": 1.99}, "angles_deg": {"H109–O108–Si74": 85, "O63–Si74–O108": 72, "O108–H109–O63": 130, "Si74–O63–H109": 73}, "imaginary_wavenumber_per_cm": 867, "stiff_vibrations_per_cm": [2019, 3579, 3623, 3726, 3840], "bonded_neighbours_Å": {"O63": "Si48 1.60, Si74 1.99", "Si74": "O105 1.64, O102 1.65, O98 1.66, O108 1.76, O63 1.99", "O108": "H110 0.97, H109 1.14, Si74 1.76", "H109": "O108 1.14"}, "bader_charges_e": {"O63": -1.54, "Si74": 3.23, "O108": -1.44, "H109": 0.67}, "gap_eV": {"r²SCAN+rVV10": 5.86, "HSE06-D3(BJ)": 6.97}, "dipole_e_Å": -0.34}, {"state": "the path's end", "is": "a minimum", "energy_eV": -0.4, "lengths_Å": {"Si74–O108": 1.65, "O63–H109": 0.98, "O108–H109": 1.75, "Si74–O63": 3.32}, "stiff_vibrations_per_cm": [3392, 3479, 3767, 3771, 3803], "bonded_neighbours_Å": {"O63": "H109 0.98, Si48 1.61", "Si74": "O102 1.60, O105 1.64, O98 1.64, O108 1.65", "O108": "H110 0.96, Si74 1.65", "H109": "O63 0.98"}, "bader_charges_e": {"O63": -1.51, "Si74": 3.22, "O108": -1.49, "H109": 0.7}, "gap_eV": {"r²SCAN+rVV10": 6.2, "HSE06-D3(BJ)": 7.38}, "dipole_e_Å": -0.57}, {"state": "the surface after the step", "is": "a minimum", "lengths_Å": {"O63–H109": 0.96}, "stiff_vibrations_per_cm": [3789], "bonded_neighbours_Å": {"O63": "H109 0.96, Si48 1.64", "H109": "O63 0.96"}, "bader_charges_e": {"O63": -1.47, "H109": 0.68}, "gap_eV": {"r²SCAN+rVV10": 6.15, "HSE06-D3(BJ)": 7.3}, "band_edges_from_the_vacuum_eV": {"r²SCAN+rVV10": {"highest_filled": -8.14, "lowest_empty": -1.99}, "HSE06-D3(BJ)": {"highest_filled": -9.11, "lowest_empty": -1.81}}, "dipole_e_Å": -0.55}, {"state": "the leaving gas", "is": "a molecule of SiH₄O₄", "lengths_Å": {"Si74–O108": 1.63}, "stiff_vibrations_per_cm": [3854, 3857, 3859, 3865], "bonded_neighbours_Å": {"Si74": "O98 1.63, O102 1.63, O108 1.63, O105 1.63", "O108": "H110 0.96, Si74 1.63"}, "bader_charges_e": {"Si74": 3.23, "O108": -1.46}, "homo_lumo_gap_eV": {"r²SCAN+rVV10": 7.19, "HSE06-D3(BJ)": 7.91}}]}, "structures": {"about": "Positions in Å of the reacting groups and the atoms that hold them, with the vacuum along +z. The minima and saddles are r²SCAN+rVV10's. The slab is periodic in its plane, so two bonded atoms may be printed a cell apart.", "the path's start": "Si48 7.48 2.58 11.99; O63 6.72 3.37 13.15; Si74 5.77 3.24 14.47; O98 5.20 4.70 14.90; H99 5.78 5.42 15.20; O102 6.69 2.55 15.65; H104 7.51 3.04 15.79; O105 4.58 2.16 14.27; H107 3.91 2.41 13.61; O108 4.01 4.35 12.46; H109 4.70 4.56 11.81; H110 4.18 4.94 13.21", "saddle 1": "Si48 7.49 2.59 11.98; O63 6.75 3.39 13.13; Si74 5.38 3.18 14.14; O98 3.96 3.45 15.03; H99 4.12 3.34 15.97; O102 6.31 2.81 15.49; H104 7.19 3.23 15.45; O105 4.82 1.91 13.25; H107 3.94 1.63 13.55; O108 5.02 4.91 13.54; H109 5.72 5.43 13.11; H110 4.37 5.44 14.02", "saddle 2": "Si48 7.52 2.60 11.95; O63 6.80 3.46 13.09; Si74 5.10 3.45 14.12; O98 3.63 3.74 14.84; H99 3.71 4.10 15.73; O102 6.02 3.12 15.46; H104 6.91 3.51 15.43; O105 4.65 2.24 13.12; H107 3.71 2.06 13.21; O108 5.34 5.06 13.44; H109 6.25 4.61 12.93; H110 4.66 5.55 12.94", "the path's end": "Si48 7.53 2.56 11.97; O63 6.81 3.28 13.22; Si74 4.21 3.99 15.17; O98 2.75 4.50 15.71; H99 2.80 4.83 16.61; O102 5.29 4.32 16.31; H104 6.22 4.54 16.09; O105 4.24 2.37 14.88; H107 3.56 2.01 14.29; O108 4.55 4.64 13.69; H109 5.99 3.81 13.13; H110 4.32 5.56 13.49"}, "notes_on_the_results": {"doubts": ["The path's start lies 0.47 eV above the adsorbed complex. No path up to it was converged, so a higher saddle may lie there."]}, "run_times": ["search for the lowest product with the learned potential PET-MAD and D3(BJ), 3 runs (104 to 110 atoms): 690 to 949 s each on 16 vCPUs (AMD EPYC).", "relaxations with the learned potential PET-MAD and D3(BJ) (107 atoms): 1,003 s on 8 vCPUs (Intel Xeon).", "search for the step's paths with the learned potential PET-MAD and D3(BJ) (110 atoms): 5,058 s on 16 vCPUs (Intel Xeon).", "starts for a second search with the learned potential PET-MAD and D3(BJ) (110 atoms): 362 s on 8 vCPUs (AMD EPYC).", "searches for saddles and their ends with a learned potential, and not DFT (110 atoms): 40 s on one shared H100.", "single points on a second search's paths with the learned potential PET-MAD and D3(BJ) (110 atoms): 331 s on 4 vCPUs (AMD EPYC).", "first guesses at the step's saddles with the learned potential PET-MAD and D3(BJ) (110 atoms): 550 s on 16 vCPUs (AMD EPYC).", "relaxations with a learned potential, and not DFT (101 atoms): 26 s on one shared H100.", "checks of the proposed structures with the learned potential PET-MAD and D3(BJ) (110 atoms): 62 s on 8 vCPUs (AMD EPYC).", "single points of a molecule or a capped cluster in HSE06-D3(BJ), ωB97M-V, r²SCAN+rVV10, in a triple-zeta basis, in PySCF, 8 runs (3 to 15 atoms): 12 to 187 s each on 8 vCPUs (AMD EPYC, Intel Xeon).", "CCSD(T) of a molecule or a capped cluster in a triple-zeta basis, with MP2 in a quadruple-zeta one, in PySCF, 4 runs (3 to 12 atoms): 6 to 106 s each on 8 vCPUs (AMD EPYC, Intel Xeon).", "CCSD(T) of a molecule or a capped cluster in a triple-zeta basis, with MP2 in a quadruple-zeta one, in PySCF, 4 runs (15 atoms): 131 to 224 s each on 16 vCPUs (AMD EPYC, Intel Xeon)."]}